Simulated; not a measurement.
{"formula": "Ta6IrSn", "space_group": "Pm-3", "property": "electric field gradients and quadrupole couplings", "method": {"name": "r²SCAN", "program": "dft", "known_error": "In our tests on 74 crystals, 83 quadrupole couplings of various elements lay typically 10% from the measured ones, and within 25% four times in five, though small ones can be far off."}, "notes": ["The gradients are for atoms at rest. Vzz is the tensor's principal value of largest size. A coupling is the size of eQVzz/h, for the isotope's tabulated quadrupole moment Q (Stone, IAEA, INDC(NDS)-0833, 2021).", "Spin–orbit coupling is left out, which can move the gradients at and beside Ta, Ir and Sn. In our tests it moved some heavy elements' by next to nothing, and Bi's in Bi₂Se₃ by over half.", "The remaining notes are on the crystal's structure and ground state.", "r²SCAN puts grey tin, the reference for Sn, about 0.1 eV per atom too far below white tin, the metal (against the real difference in Mehl et al., arXiv:2010.07168). So a metal's formation energy can be about 0.1 eV too high for each Sn atom, as our fit to measured intermetallics also finds, with a wide scatter. That changes its energy above the hull only where elemental Sn is a competing phase."], "caution": "Some of these results are doubtful; see the notes after them.", "values": {"sites": {"Ta": {"Vzz_1e21_V_per_m2": -14.7, "asymmetry": 0.85, "Vzz_axis": "along ⟨100⟩", "isotope": "181Ta", "quadrupole_coupling_size_MHz": 1129, "highest_NQR_line_MHz": 223}, "Ir": {"Vzz_1e21_V_per_m2": 0.0}, "Sn": {"Vzz_1e21_V_per_m2": 0.0}}}, "structure": {"cell": {"a": 5.216}, "sites": [["Ta", "6f", 0.245, 0, 0.5], ["Ir", "1a", 0, 0, 0], ["Sn", "1b", 0.5, 0.5, 0.5]], "relaxed_in": "r²SCAN", "starting_structure": "a calculated one from the Open Quantum Materials Database"}, "ground_state": {"method": "r²SCAN", "program": "dft", "energy_above_hull_meV_per_atom": 62, "magnetic_order": "none"}, "notes_on_the_results": {"notes": ["By Löwdin's projections, Ta's d orbitals hold 4.14 electrons, and dxy + dx²−y² − (dxz + dyz)/2 − dz² is +0.15, with z along the axis of Vzz. These counts move charge from anions to cations, so they compare only between sites with like neighbours, and to about 0.03 electron. A positive imbalance makes Vzz more positive, but uneven p orbitals, which aren't counted, often outweigh it.", "Where the asymmetry is near 1, Vzz's sign and axis say little."]}, "run_times": {"this_property": ["r²SCAN single point with electric field gradients (8 atoms, 2,662 k-points): 11 s on 16 vCPUs (AMD EPYC).", "r²SCAN single point with electric field gradients (8 atoms, 1,372 k-points): 19 s on 4 vCPUs (AMD EPYC).", "r²SCAN single point (8 atoms, 686 k-points): 12 s on 4 vCPUs (AMD EPYC).", "Together these used 5.0 vCPU-minutes."]}}